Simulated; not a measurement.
{"formula": "TiNiSn", "space_group": "F-43m", "property": "relaxed structure and ground state", "method": {"name": "optB86b-vdW", "program": "VASP 6.6.1", "in_general": "The crystal is relaxed with density functional theory in VASP, a plane-wave PAW code, using optB86b-vdW, a nonlocal van der Waals functional, with spin. DFT starts from a learned potential's guess (PET-MAD or PET-OMat) where that lies near the starting structure, and from the starting structure too where the guess goes far. A few collinear magnetic orders are tried wherever a moment survives, and the relaxation keeps the starting symmetry unless such an order lowers it. All this is at 0 K, for perfectly ordered crystals, without zero-point energy, spin–orbit coupling or a Hubbard U. VASP gives the energies, forces and stresses, and our own optimiser moves the atoms and the cell, with the stress corrected for the finite cutoff."}, "values": {"volume_Å3_per_atom": 17.17, "density_g_per_cm3": 7.26, "formation_energy_eV_per_atom": -0.558, "band_gap_eV": 0.46, "least_direct_gap_eV": 1.19, "magnetic_order": "none"}, "structure": {"cell": {"a": 5.906}, "sites": [["Ti", "4a", 0, 0, 0], ["Ni", "4c", 0.25, 0.25, 0.25], ["Sn", "4b", 0.5, 0.5, 0.5]], "relaxed_in": "optB86b-vdW", "starting_structure": "a calculated one from the Materials Project", "before_relaxation": {"space_group": "F-43m", "cell": {"a": 5.907}, "sites": [["Ti", "4a", 0, 0, 0], ["Ni", "4c", 0.25, 0.25, 0.25], ["Sn", "4b", 0.5, 0.5, 0.5]]}}, "notes_on_the_results": {"notes": ["Relaxed TiNiSn: space group F-43m, 3 atoms in the primitive cell, 17.17 Å³ per atom, 7.26 g/cm³", "Neighbours: Ti has 4 Ni at 2.56 Å and 6 Sn at 2.95 Å. Ni has 4 Sn at 2.56 Å and 4 Ti at 2.56 Å. Sn has 4 Ni at 2.56 Å and 6 Ti at 2.95 Å.", "Formation energy: −0.558 eV per atom, from ω-Ti (space group P6/mmm; optB86b-vdW puts this form 11 meV per atom lower than hcp Ti), ferromagnetic fcc Ni (space group Fm-3m) and white Sn (space group I4_1/amd; optB86b-vdW puts this form 23 meV per atom lower than grey Sn).", "Magnetism: no moments survive from a start with parallel spins.", "Band gap (optB86b-vdW): 0.46 eV, indirect, from Γ to X. The least direct gap is 1.19 eV, at X."]}, "run_times": {"this_calculation": ["VASP, optB86b-vdW single point, 3 runs (3 atoms): from 26 s (7×7×7 k-mesh) to 47 s (8×8×8 k-mesh) on 16 vCPUs (AMD EPYC), summing to 1.7 min.", "The learned potential PET-OMat, finite-difference Hessian to precondition DFT's relaxation (3 atoms): 11 s on 4 vCPUs (AMD EPYC).", "VASP, optB86b-vdW relaxation (3 atoms, 6×6×6 k-mesh, 2 steps): 34 s on 16 vCPUs (Intel Xeon).", "VASP, optB86b-vdW single point with band energies (3 atoms, 7×7×7 k-mesh, bands at 127 k-points): 60 s on 16 vCPUs (Intel Xeon).", "Together these used 53 vCPU-minutes."]}}